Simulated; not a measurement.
{"formula": "C7H14N2O4", "space_group": "P-1", "property": "point defect", "of": {"defect": "N vacancy", "site_is_one_of": [["N", "2i", 0.0981, 0.8359, 0.5528], ["N", "2i", 0.1375, 0.3806, 0.6609]]}, "method": {"name": "r²SCAN+rVV10 supercell at one k-point, searched from several starting structures in PBEsol, corrected for its size, and set against HSE06's band edges", "program": "VASP 6.6.1, with our DFT code for the band edges and the permittivity, and pydefect 0.10.1 for the correction", "known_error": "Seven anion vacancies' levels were 0.6 eV from measured ones on average; formation energies were 0.5 eV off for Schottky and Frenkel pairs, nearly all in halides, and a like calculation of neutral oxygen vacancies was 0.8 eV off."}, "notes": ["Charges from +3 to −1 were calculated, in a supercell of 108 atoms whose images lie 9.1 Å apart. There, at one mean-value k-point, away from Γ, VASP relaxed 18 defect structures with PBEsol, and then, with r²SCAN+rVV10, the best at each charge that the defect held. A relaxation stops, often at its first step in the second functional, once it is predicted to gain under 4 meV more in the first or 8 meV in the second, and that gain is counted. One that runs out of steps may have up to 50 meV left. The size correction (after Kumagai and Oba) uses a static permittivity of 3.4 to 4.1 by axis.", "Only the nearest neighbours are listed, so longer bonds may be left out.", "The remaining notes are on the crystal's structure and ground state.", "In a crystal of molecules, the gap in r²SCAN+rVV10 was typically 35 to 45% narrower than by G₀W₀ in our tests."], "caution": "Some of these results are doubtful; see the notes after them.", "values": {"stable_charges": null, "transition_levels": null, "formation_energy_with_fermi_level_at_valence_band_top_eV": null, "formation_energy_with_fermi_level_in_mid_gap_eV": null}, "structure": {"cell": {"a": 7.296, "b": 8.163, "c": 8.73, "alpha": 114.78, "beta": 105.09, "gamma": 94.34}, "sites": [["C", "2i", 0.0194, 0.2191, 0.3693], ["C", "2i", 0.0244, 0.7358, 0.3763], ["C", "2i", 0.168, 0.3558, 0.5041], ["C", "2i", 0.2569, 0.5164, 0.8401], ["C", "2i", 0.2785, 0.9764, 0.6462], ["C", "2i", 0.3651, 0.9516, 0.1885], ["C", "2i", 0.445, 0.9065, 0.7283], ["H", "2i", 0.0123, 0.8444, 0.7731], ["H", "2i", -0.0129, 0.1834, 0.9736], ["H", "2i", 0.0869, 0.7498, 0.2817], ["H", "2i", 0.1889, 0.1438, 0.0283], ["H", "2i", 0.2081, 0.6462, 0.8744], ["H", "2i", 0.2419, 0.4636, 0.9327], ["H", "2i", 0.2506, 0.0957, 0.7493], ["H", "2i", 0.2914, 0.4354, 0.5019], ["H", "2i", 0.2686, 0.4353, 0.2022], ["H", "2i", 0.3122, 0.014, 0.5493], ["H", "2i", 0.3724, 0.6403, 0.2871], ["H", "2i", 0.4067, 0.5362, 0.8415], ["H", "2i", 0.4152, 0.8735, 0.8296], ["H", "2i", 0.4642, 0.78, 0.6253], ["O", "2i", 0.1249, 0.2353, 0.0017], ["O", "2i", 0.2347, 0.958, 0.0638], ["O", "2i", 0.3452, 0.8377, 0.2471], ["O", "2i", 0.3681, 0.5323, 0.3082], ["N", "2i", 0.0981, 0.8359, 0.5528], ["N", "2i", 0.1375, 0.3806, 0.6609]], "relaxed_in": "r²SCAN+rVV10", "starting_structure": "a measured one from the Crystallography Open Database"}, "ground_state": {"method": "r²SCAN+rVV10", "program": "our DFT code", "energy_above_hull_meV_per_atom": 138, "magnetic_order": "none"}, "notes_on_the_results": {"notes": ["The band edges are HSE06's, by our DFT code, 6.0 eV apart. Aligned by the mean electrostatic potential, HSE06's valence-band top lies 0.71 eV below r²SCAN+rVV10's, and its conduction-band bottom 0.47 eV above r²SCAN+rVV10's, whose gap is 4.81 eV with the supercell's settings. Unless it is said below, a deep level stays put while those edges move, so its depth changes by that edge's shift.", "The defect's levels aren't settled, since at a charge of +3 the whole cell rearranged.", "The study goes on without counting those runs of the defect, so none of the numbers below is settled. That leaves no calculated state at a charge of +3, though one there may be stable. It may lie far lower, so any formation energy below may be far too high, and any charge beyond those that were calculated is a guess. As the Fermi level rises through the gap, the defect's charge goes from +1 to 0, then −1. (+1/0) lies 0.06 eV above the valence-band top and 5.93 eV below the conduction-band bottom. (0/−1) lies 2.81 eV above the valence-band top and 3.18 eV below the conduction-band bottom.", "At a charge of +1, one H atom nearby moves 2.9 Å, into the empty site, and then has 1 C at 1.09 Å, while 2 other H atoms move 1.9 to 2.0 Å, and two C have formed a bond of 1.51 Å. At a charge of 0, with one unpaired electron and 76% of the atoms' spin on one C and one N, one H atom nearby moves 2.8 Å, into the empty site, and then has 1 C at 1.09 Å, while 2 other H atoms move 1.8 to 1.9 Å, and two C have formed a bond of 1.51 Å. At a charge of −1, one H atom nearby moves 2.3 Å, and then has 1 C at 1.09 Å, while 2 other H atoms move 1.6 to 1.7 Å, and two C have formed a bond of 1.51 Å.", "Formation energy, not settled: 2.36 eV with the Fermi level in mid-gap (2.48 eV at the valence-band top and −0.63 eV at the conduction-band bottom), with a chemical potential, counted from the element at 0 K, of −0.56 eV for N, in equilibrium with elemental C, solid H₂O from the Materials Project, solid NH₃·H₂O and solid CH₄ from the Materials Project. By these energies the crystal can't form from H₂, N₂ and O₂ at 1000 K and 1 bar (−0.71 eV for H, −1.03 eV for N and −1.10 eV for O), so, of the growths that its competing phases allow, the one that needs the least of those gases is taken, whether or not it is the best. Where the energy is below zero, the defect would form until it had moved the Fermi level. These energies put the crystal 138 meV per atom above its competing phases of other formulas, so it is taken as level with them, which narrows the chemical potentials' range or fixes them.", "At a charge of 0 the defect can capture an electron from the conduction-band bottom, which frees 3.18 eV. Its luminescence isn't settled, since its levels aren't, so these numbers are only for information. The atoms then move, by 4.6 amu^½ Å in mass-weighted distance, and give 1.01 eV to phonons, so the emission peaks at 2.16 eV. Of that relaxation, 0.28 eV is the correction for the cell's size, mostly for the ions' polarisation beyond it. The motion and its forces are only those within the cell. By the forces that set off that motion, the phonons' mean energy is 79 meV, and so the Huang–Rhys factor is 13. That makes the band 0.67 eV wide at half its height in the cold, and 0.70 eV at 300 K. The two states' parabolas cross 1.2 eV up, which is the classical barrier to capture without light. Any error in HSE06's gap passes into these energies.", "At a charge of +3 and +1 at least one starting structure didn't settle, or rearranged the whole cell, and is left out. It didn't settle on every site, so a lower one may have been missed. (+1/0) lies inside r²SCAN+rVV10's own valence band, and is in the gap only if it really stays put while that edge moves to HSE06's.", "These further numbers aren't settled. A state at a charge of +3 isn't counted, since the whole cell rearranged. If it is counted, then by r²SCAN+rVV10's own states, at +3, +1, 0 and −1, (+3/0) lies 1.36 eV above the valence-band top.", "The remaining notes are on the crystal's structure and ground state.", "Its volume ends 6% smaller than in the measured structure from which it began. The calculation leaves out thermal and zero-point expansion."]}, "run_times": {"this_property": ["Our DFT code, r²SCAN single point, 2 runs (54 atoms): 8 s (36 k-points) and 15 s (96 k-points) on 16 vCPUs (AMD EPYC).", "Our DFT code, r²SCAN single point with band energies, 3 runs (54 atoms): from 6 s (48 k-points, bands at 4 k-points) to 36 s (36 k-points, bands at 45 k-points) on 16 vCPUs, summing to 63 s.", "Our DFT code, HSE06 single point with band energies (54 atoms, 12 k-points, bands at 2 k-points): 1.9 min on 16 vCPUs (AMD EPYC).", "Our DFT code, r²SCAN DFPT Γ-point phonons, permittivity and Born charges with their ground state (54 atoms, 36 k-points, further k-points of its own for the field's response): 83 s on 16 vCPUs (AMD EPYC).", "pydefect, finite-size charge corrections, 27 runs: 2 to 4 s each on 4 vCPUs, summing to 79 s.", "Its runs, timed or not, include those on the perfect crystal, and any on an element, but not those behind its hull of competing phases."]}}